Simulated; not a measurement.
{"formula": "Mg10TiSnO8(BO3)4", "space_group": "C2/m", "property": "point defect", "of": {"defect": "O vacancy", "site": ["O", "4i", 0.0468, 0, 0.2386]}, "method": {"name": "r²SCAN supercell at one k-point, searched from several starting structures in PBEsol, corrected for its size, and set against HSE06's band edges", "program": "VASP 6.6.1, with our DFT code for the band edges and the permittivity, and pydefect 0.10.1 for the correction", "known_error": "Seven anion vacancies' levels were 0.6 eV from measured ones on average; formation energies were 0.5 eV off for Schottky and Frenkel pairs, nearly all in halides, and a like calculation of neutral oxygen vacancies was 0.8 eV off."}, "notes": ["But for a few atoms, the crystal's cell is nearly 2 copies of a smaller one. The smaller cell's bands and phonon branches are folded into this one's zone, so a gap may be direct, or a state or mode lie at Γ, only by that folding.", "The remaining notes are on the crystal's structure and ground state.", "In a wide-gap oxide of Ti, V, Nb, Ta, Mo or W, the gap in r²SCAN is typically 0 to 15% below the measured edge of absorption, by our tests."], "caution": "Some of these results are doubtful; see the notes after them.", "values": {"stable_charges": null, "transition_levels": null, "formation_energy_with_fermi_level_at_valence_band_top_eV": null, "formation_energy_with_fermi_level_in_mid_gap_eV": null}, "structure": {"cell": {"a": 18.596, "b": 6.065, "c": 15.418, "beta": 126.89}, "sites": [["Mg", "4g", 0, 0.24, 0], ["Mg", "4h", 0, 0.2482, 0.5], ["Mg", "4i", 0.0601, 0, 0.3823], ["Mg", "4i", 0.1776, 0, 0.1192], ["Mg", "4i", 0.2426, 0, 0.9977], ["Mg", "4i", 0.2465, 0, 0.4993], ["Mg", "8j", 0.1383, 0.2546, 0.7812], ["Mg", "8j", 0.1416, 0.2476, 0.2831], ["Ti", "4i", 0.4371, 0, 0.6134], ["Sn", "4i", 0.3222, 0, 0.8841], ["B", "4i", 0.0394, 0, 0.8577], ["B", "4i", 0.1799, 0, 0.637], ["B", "4i", 0.3159, 0, 0.3596], ["B", "4i", 0.4553, 0, 0.1404], ["O", "4i", 0.0468, 0, 0.2386], ["O", "4i", 0.0528, 0, 0.9561], ["O", "4i", 0.0941, 0, 0.5421], ["O", "4i", 0.1117, 0, 0.8532], ["O", "4i", 0.1896, 0, 0.7346], ["O", "4i", 0.2409, 0, 0.3578], ["O", "4i", 0.2562, 0, 0.6422], ["O", "4i", 0.3081, 0, 0.2651], ["O", "4i", 0.3814, 0, 0.1395], ["O", "4i", 0.4026, 0, 0.4586], ["O", "4i", 0.4481, 0, 0.0451], ["O", "4i", 0.4589, 0, 0.7615], ["O", "8j", 0.0163, 0.2679, 0.6426], ["O", "8j", 0.1228, 0.2539, 0.1439], ["O", "8j", 0.1532, 0.2641, 0.4244], ["O", "8j", 0.2321, 0.257, 0.0776]], "relaxed_in": "r²SCAN", "starting_structure": "a calculated one from the Materials Project"}, "ground_state": {"method": "r²SCAN", "program": "our DFT code", "energy_above_hull_meV_per_atom": 0, "magnetic_order": "none"}, "notes_on_the_results": {"notes": ["Charges from +2 to 0 were calculated, in a supercell of 144 atoms whose images lie 9.8 Å apart. There, at one mean-value k-point, away from Γ, VASP relaxed seven defect structures with PBEsol, and then, with r²SCAN, the best at each charge that the defect held. A relaxation stops, often at its first step in the second functional, once it is predicted to gain under 4 meV more in the first or 8 meV in the second, and that gain is counted. One that runs out of steps may have up to 50 meV left. The size correction (after Kumagai and Oba) uses a static permittivity of 8.6 to 10.1 by axis. Of three sites it is on the one that is lowest at a charge of +2, by 0.29 and 0.60 eV in PBEsol. Its other charges were started only there, and on another site its levels may differ. Of the 20 sites that O has, only three were calculated.", "The band edges are HSE06's, by our DFT code, 5.2 eV apart. Aligned by the mean electrostatic potential, HSE06's valence-band top lies 0.83 eV below r²SCAN's, and its conduction-band bottom 0.55 eV above r²SCAN's, whose gap is 3.83 eV with the supercell's settings. These values leave out spin–orbit coupling, which hardly changes the ground state's gap. Unless it is said below, a deep level stays put while those edges move, so its depth changes by that edge's shift.", "The defect's levels aren't settled, since at a charge of +1 a run didn't finish or didn't settle.", "The study goes on without counting those runs of the defect, so none of the numbers below is settled. As the Fermi level rises through the gap, the defect's charge goes from +2 to +1, then 0. (+2/+1) lies 3.47 eV above the valence-band top and 1.75 eV below the conduction-band bottom. (+1/0) lies 3.78 eV above the valence-band top and 1.43 eV below the conduction-band bottom.", "At a charge of +2, its nearest B (at first 1.38 Å away) moves about 0.55 Å outwards. At a charge of +1, with one unpaired electron and 45% of the atoms' spin on one B, its nearest B (at first 1.38 Å away) moves about 0.1 Å outwards. At a charge of 0, its nearest B (at first 1.38 Å away) moves about 0.15 Å inwards.", "Formation energy, not settled: 1.87 eV with the Fermi level in mid-gap (−3.35 eV at the valence-band top and 3.90 eV at the conduction-band bottom), under the conditions of growth that favour the defect most, with a chemical potential, counted from the element at 0 K, of −3.12 eV for O, in equilibrium with elemental Sn, solid MgO from the Materials Project, solid Mg₃(BO₃)₂ from the Materials Project and solid MgTiO₃ from the Materials Project. Under the conditions that favour it least, it costs 2.02 eV more. Where the energy is below zero, the defect would form until it had moved the Fermi level.", "At a charge of +1 the defect can capture a hole from the valence-band top, which frees 3.47 eV. Its luminescence isn't settled, since its levels aren't, so these numbers are only for information. The atoms then move, by 2.3 amu^½ Å in mass-weighted distance, and give 2.18 eV to phonons, so the emission peaks at 1.28 eV. Of that relaxation, 0.37 eV is the correction for the cell's size, mostly for the ions' polarisation beyond it. The motion and its forces are only those within the cell. By the forces that set off that motion, the phonons' mean energy is 78 meV, and so the Huang–Rhys factor is 28. That makes the band 0.97 eV wide at half its height in the cold, and 1.02 eV at 300 K. The two states' parabolas cross 0.19 eV up, which is the classical barrier to capture without light. Any error in HSE06's gap passes into these energies.", "At a charge of +1 at least one starting structure didn't settle, or rearranged the whole cell, and is left out. No run was made at a negative charge, since the search stops where PBEsol shows no level of the defect's own for more electrons, so such a state isn't ruled out.", "The remaining notes are on the crystal's structure and ground state.", "The crystal's relaxation began in space group P-1 with 72 atoms in the primitive cell, and ended within 0.03 Å of the higher symmetry of space group C2/m."]}, "run_times": {"this_property": ["Our DFT code, r²SCAN single point, 2 runs (72 atoms): 22 s (16 k-points) and 60 s (72 k-points) on 16 vCPUs (Intel Xeon).", "Our DFT code, HSE06 single point with band energies (72 atoms, 12 k-points, bands at 4 k-points): 8.2 min on 32 vCPUs (Intel Xeon).", "Our DFT code, r²SCAN single point with band energies (72 atoms, 32 k-points, bands at 4 k-points): 47 s on 16 vCPUs (Intel Xeon).", "Our DFT code, r²SCAN DFPT Γ-point phonons, permittivity and Born charges with their ground state (72 atoms, 16 k-points, 16-point k-mesh for the field's response in a reduced basis): 7.4 h on 16 vCPUs (Intel Xeon).", "pydefect, finite-size charge corrections, 9 runs: 2 to 4 s each on 4 vCPUs (AMD EPYC), summing to 27 s.", "Its runs, timed or not, include those on the perfect crystal, and any on an element, but not those behind its hull of competing phases."]}}